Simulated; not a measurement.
{"material": "amorphous BaO on GaN", "family": "amorphous insulators on GaN and silicon carbide", "design": {"channel": "GaN", "host": "Ba", "guest": null, "share": 0.5, "nitrogen": 0}, "what": "one periodic stack of amorphous BaO and GaN(0001), with two interfaces", "formula": "Ba47Ga120H18N120O56", "method": "Quenched from the melt with the learned potential PET-MAD, and partly relaxed in r²SCAN with the channel's inner planes held. The barriers use this stack's line-up, HSE06 edges for the channel, and dielectric-dependent PBE0 edges for the vibrating glass. The channel is two mirrored halves, whose backs are capped with hydrogen and face each other across a gap.", "check_against_measurements": {"summary": "Barriers for holes were compared with 18 photoemission values from three groups, mostly of simple oxides on GaN. A change of insulator within one group's values was 0.63 eV off, against 1.03 eV for predicting no change, but among the metal oxides alone it was hardly better than predicting no change. Barriers for electrons failed the same check (1.6 eV off, no better than no change), and oxynitrides, the interface's own dipole and the other properties are unchecked.", "properties": {"barrier for holes": {"bar": "missed, with an error in a change of 0.63 eV, where 0.5 was allowed and predicting no change gives 1.03", "least_change_taken_as_resolved": "0.65 eV"}}, "failed": {"barrier for electrons": "an error in a change of 1.63 eV, against a bar of 0.50 and 1.60 for predicting no change"}}, "known_limit": "Against 12 measured cases on GaN and SiC, ten of this method's conduction edges were within about 0.8 eV, as often high as low. MgO's was about 3 eV too low, and that of an oxide of Al and Ti 1.5 eV too high. So a change in the barrier for electrons between insulators was no better than predicting none.", "caveats": ["By our own rule, a cell is partly crystallised if its cations' strongest Bragg peak is over half a perfect crystal's. Glassy ones have 0.15 to 0.4 of it, and some lie between.", "The hybrid's gaps of these glasses can miss those of real films by about 2 eV either way. Silica's is 9.9 eV against a measured 8.9 (Afanas'ev and Stesmans, 2000), and MgO's barriers on GaN are 2.3 eV for holes and 0.1 for electrons, against a measured 1.2 and 2.8 (Supardan and colleagues, 2019)."], "quench_ps": 13.8, "partly_crystallised": false, "strongest_bragg_peak_of_the_cations": 0.396, "barriers_ev": {"electrons": 0.288, "holes": 0.255}, "r2scan_gap_at_one_k_point_ev": 1.996, "largest_force_left_ev_angstrom": 0.143, "structure_from_learned_potential": {"lattice_angstrom": [[9.567, 5.524, 0.0], [-9.567, 5.524, 0.0], [0.0, 0.0, 53.977]], "sites_fractional": [["Ga", 0.0034, 0.5002, 0.5116], ["Ga", 0.1667, 0.8329, 0.5228], ["Ga", 0.0123, 0.009, 0.5226], ["Ga", 0.1777, 0.3574, 0.5187], ["Ga", 0.3187, 0.6486, 0.5183], ["Ga", 0.338, 0.1934, 0.5186], ["Ga", 0.4906, 0.482, 0.5173], ["Ga", 0.6492, 0.819, 0.5219], ["Ga", 0.4978, 0.0034, 0.5218], ["Ga", 0.6729, 0.3334, 0.5215], ["Ga", 0.8335, 0.6735, 0.5224], ["Ga", 0.8379, 0.1635, 0.5222], ["N", 0.1669, 0.6715, 0.5065], ["N", 0.3297, 0.0104, 0.5106], ["N", 0.1652, 0.1797, 0.5079], ["N", 0.3431, 0.5039, 0.5043], ["N", 0.487, 0.8286, 0.5093], ["N", 0.5142, 0.3324, 0.5054], ["N", 0.6612, 0.6583, 0.5091], ["N", 0.8298, 0.9904, 0.5108], ["N", 0.6713, 0.1653, 0.5093], ["N", 0.8369, 0.5054, 0.5089], ["N", 0.0026, 0.8368, 0.5096], ["N", 0.9993, 0.3309, 0.5069], ["Ga", 0.1689, 0.6701, 0.4704], ["Ga", 0.333, 0.0014, 0.473], ["Ga", 0.1656, 0.1672, 0.4717], ["Ga", 0.3345, 0.5004, 0.4696], ["Ga", 0.4991, 0.8334, 0.4725], ["Ga", 0.5018, 0.3328, 0.4704], ["Ga", 0.6663, 0.6661, 0.4724], ["Ga", 0.833, 0.9981, 0.4734], ["Ga", 0.6674, 0.1665, 0.4728], ["Ga", 0.8306, 0.5007, 0.4716], ["Ga", 0.0006, 0.834, 0.473], ["Ga", 0.9992, 0.3299, 0.4706], ["N", 0.0, 0.5, 0.4598], ["N", 0.1667, 0.8333, 0.4598], ["N", 0.0, 0.0, 0.4598], ["N", 0.1667, 0.3333, 0.4598], ["N", 0.3333, 0.6667, 0.4598], ["N", 0.3333, 0.1667, 0.4598], ["N", 0.5, 0.5, 0.4598], ["N", 0.6667, 0.8333, 0.4598], ["N", 0.5, 0.0, 0.4598], ["N", 0.6667, 0.3333, 0.4598], ["N", 0.8333, 0.6667, 0.4598], ["N", 0.8333, 0.1667, 0.4598], ["Ga", 0.0, 0.5, 0.4236], ["Ga", 0.1667, 0.8333, 0.4236], ["Ga", 0.0, 0.0, 0.4236], ["Ga", 0.1667, 0.3333, 0.4236], ["Ga", 0.3333, 0.6667, 0.4236], ["Ga", 0.3333, 0.1667, 0.4236], ["Ga", 0.5, 0.5, 0.4236], ["Ga", 0.6667, 0.8333, 0.4236], ["Ga", 0.5, 0.0, 0.4236], ["Ga", 0.6667, 0.3333, 0.4236], ["Ga", 0.8333, 0.6667, 0.4236], ["Ga", 0.8333, 0.1667, 0.4236], ["N", 0.1667, 0.6667, 0.4117], ["N", 0.3333, 1.0, 0.4117], ["N", 0.1667, 0.1667, 0.4117], ["N", 0.3333, 0.5, 0.4117], ["N", 0.5, 0.8333, 0.4117], ["N", 0.5, 0.3333, 0.4117], ["N", 0.6667, 0.6667, 0.4117], ["N", 0.8333, 1.0, 0.4117], ["N", 0.6667, 0.1667, 0.4117], ["N", 0.8333, 0.5, 0.4117], ["N", 0.0, 0.8333, 0.4117], ["N", 1.0, 0.3333, 0.4117], ["Ga", 0.1667, 0.6667, 0.3755], ["Ga", 0.3333, 1.0, 0.3755], ["Ga", 0.1667, 0.1667, 0.3755], ["Ga", 0.3333, 0.5, 0.3755], ["Ga", 0.5, 0.8333, 0.3755], ["Ga", 0.5, 0.3333, 0.3755], ["Ga", 0.6667, 0.6667, 0.3755], ["Ga", 0.8333, 1.0, 0.3755], ["Ga", 0.6667, 0.1667, 0.3755], ["Ga", 0.8333, 0.5, 0.3755], ["Ga", 0.0, 0.8333, 0.3755], ["Ga", 1.0, 0.3333, 0.3755], ["N", 0.0, 0.5, 0.3636], ["N", 0.1667, 0.8333, 0.3636], ["N", 0.0, 0.0, 0.3636], ["N", 0.1667, 0.3333, 0.3636], ["N", 0.3333, 0.6667, 0.3636], ["N", 0.3333, 0.1667, 0.3636], ["N", 0.5, 0.5, 0.3636], ["N", 0.6667, 0.8333, 0.3636], ["N", 0.5, 0.0, 0.3636], ["N", 0.6667, 0.3333, 0.3636], ["N", 0.8333, 0.6667, 0.3636], ["N", 0.8333, 0.1667, 0.3636], ["Ga", 0.0, 0.5, 0.3273], ["Ga", 0.1667, 0.8333, 0.3273], ["Ga", 0.0, 0.0, 0.3273], ["Ga", 0.1667, 0.3333, 0.3273], ["Ga", 0.3333, 0.6667, 0.3273], ["Ga", 0.3333, 0.1667, 0.3273], ["Ga", 0.5, 0.5, 0.3273], ["Ga", 0.6667, 0.8333, 0.3273], ["Ga", 0.5, 0.0, 0.3273], ["Ga", 0.6667, 0.3333, 0.3273], ["Ga", 0.8333, 0.6667, 0.3273], ["Ga", 0.8333, 0.1667, 0.3273], ["N", 0.1667, 0.6667, 0.3155], ["N", 0.3333, 1.0, 0.3155], ["N", 0.1667, 0.1667, 0.3155], ["N", 0.3333, 0.5, 0.3155], ["N", 0.5, 0.8333, 0.3155], ["N", 0.5, 0.3333, 0.3155], ["N", 0.6667, 0.6667, 0.3155], ["N", 0.8333, 1.0, 0.3155], ["N", 0.6667, 0.1667, 0.3155], ["N", 0.8333, 0.5, 0.3155], ["N", 0.0, 0.8333, 0.3155], ["N", 1.0, 0.3333, 0.3155], ["H", 0.3333, 1.0, 0.2966], ["H", 0.1667, 0.1667, 0.2966], ["H", 0.3333, 0.5, 0.2966], ["H", 0.5, 0.8333, 0.2966], ["H", 0.6667, 0.6667, 0.2966], ["H", 0.6667, 0.1667, 0.2966], ["H", 0.8333, 0.5, 0.2966], ["H", 0.0, 0.8333, 0.2966], ["H", 1.0, 0.3333, 0.2966], ["Ga", 0.9888, 0.4853, 0.9968], ["Ga", 0.1718, 0.844, 0.9982], ["Ga", 0.0064, 0.0047, 0.9993], ["Ga", 0.1742, 0.3325, 0.998], ["Ga", 0.3293, 0.6706, 0.9964], ["Ga", 0.3556, 0.1719, 0.0006], ["Ga", 0.5053, 0.507, 0.9982], ["Ga", 0.67, 0.8354, 0.0077], ["Ga", 0.5039, 0.0043, 0.0083], ["Ga", 0.6455, 0.3189, 0.0023], ["Ga", 0.8422, 0.6687, 0.9981], ["Ga", 0.8213, 0.1542, 0.9986], ["N", 0.1586, 0.6642, 0.0091], ["N", 0.3358, 0.9997, 0.0141], ["N", 0.1797, 0.1678, 0.0106], ["N", 0.3363, 0.5079, 0.0101], ["N", 0.4995, 0.8326, 0.0121], ["N", 0.4989, 0.3461, 0.0144], ["N", 0.6738, 0.6699, 0.0116], ["N", 0.8371, 0.0012, 0.0131], ["N", 0.6703, 0.1692, 0.0143], ["N", 0.8242, 0.4909, 0.0101], ["N", 0.0035, 0.8366, 0.0115], ["N", 0.9977, 0.323, 0.0098], ["Ga", 0.1649, 0.666, 0.0464], ["Ga", 0.3305, 0.9997, 0.0497], ["Ga", 0.1688, 0.1676, 0.0473], ["Ga", 0.3338, 0.5008, 0.0468], ["Ga", 0.4975, 0.8305, 0.0496], ["Ga", 0.4993, 0.335, 0.0493], ["Ga", 0.6676, 0.6637, 0.0485], ["Ga", 0.8366, 0.0028, 0.0491], ["Ga", 0.67, 0.1694, 0.05], ["Ga", 0.8332, 0.4994, 0.0471], ["Ga", 0.0004, 0.8338, 0.0475], ["Ga", 0.0005, 0.3326, 0.0468], ["N", 0.0, 0.5, 0.06], ["N", 0.1667, 0.8333, 0.06], ["N", 0.0, 0.0, 0.06], ["N", 0.1667, 0.3333, 0.06], ["N", 0.3333, 0.6667, 0.06], ["N", 0.3333, 0.1667, 0.06], ["N", 0.5, 0.5, 0.06], ["N", 0.6667, 0.8333, 0.06], ["N", 0.5, 0.0, 0.06], ["N", 0.6667, 0.3333, 0.06], ["N", 0.8333, 0.6667, 0.06], ["N", 0.8333, 0.1667, 0.06], ["Ga", 0.0, 0.5, 0.0962], ["Ga", 0.1667, 0.8333, 0.0962], ["Ga", 0.0, 0.0, 0.0962], ["Ga", 0.1667, 0.3333, 0.0962], ["Ga", 0.3333, 0.6667, 0.0962], ["Ga", 0.3333, 0.1667, 0.0962], ["Ga", 0.5, 0.5, 0.0962], ["Ga", 0.6667, 0.8333, 0.0962], ["Ga", 0.5, 0.0, 0.0962], ["Ga", 0.6667, 0.3333, 0.0962], ["Ga", 0.8333, 0.6667, 0.0962], ["Ga", 0.8333, 0.1667, 0.0962], ["N", 0.1667, 0.6667, 0.1081], ["N", 0.3333, 1.0, 0.1081], ["N", 0.1667, 0.1667, 0.1081], ["N", 0.3333, 0.5, 0.1081], ["N", 0.5, 0.8333, 0.1081], ["N", 0.5, 0.3333, 0.1081], ["N", 0.6667, 0.6667, 0.1081], ["N", 0.8333, 1.0, 0.1081], ["N", 0.6667, 0.1667, 0.1081], ["N", 0.8333, 0.5, 0.1081], ["N", 0.0, 0.8333, 0.1081], ["N", 1.0, 0.3333, 0.1081], ["Ga", 0.1667, 0.6667, 0.1443], ["Ga", 0.3333, 1.0, 0.1443], ["Ga", 0.1667, 0.1667, 0.1443], ["Ga", 0.3333, 0.5, 0.1443], ["Ga", 0.5, 0.8333, 0.1443], ["Ga", 0.5, 0.3333, 0.1443], ["Ga", 0.6667, 0.6667, 0.1443], ["Ga", 0.8333, 1.0, 0.1443], ["Ga", 0.6667, 0.1667, 0.1443], ["Ga", 0.8333, 0.5, 0.1443], ["Ga", 0.0, 0.8333, 0.1443], ["Ga", 1.0, 0.3333, 0.1443], ["N", 0.0, 0.5, 0.1562], ["N", 0.1667, 0.8333, 0.1562], ["N", 0.0, 0.0, 0.1562], ["N", 0.1667, 0.3333, 0.1562], ["N", 0.3333, 0.6667, 0.1562], ["N", 0.3333, 0.1667, 0.1562], ["N", 0.5, 0.5, 0.1562], ["N", 0.6667, 0.8333, 0.1562], ["N", 0.5, 0.0, 0.1562], ["N", 0.6667, 0.3333, 0.1562], ["N", 0.8333, 0.6667, 0.1562], ["N", 0.8333, 0.1667, 0.1562], ["Ga", 0.0, 0.5, 0.1925], ["Ga", 0.1667, 0.8333, 0.1925], ["Ga", 0.0, 0.0, 0.1925], ["Ga", 0.1667, 0.3333, 0.1925], ["Ga", 0.3333, 0.6667, 0.1925], ["Ga", 0.3333, 0.1667, 0.1925], ["Ga", 0.5, 0.5, 0.1925], ["Ga", 0.6667, 0.8333, 0.1925], ["Ga", 0.5, 0.0, 0.1925], ["Ga", 0.6667, 0.3333, 0.1925], ["Ga", 0.8333, 0.6667, 0.1925], ["Ga", 0.8333, 0.1667, 0.1925], ["N", 0.1667, 0.6667, 0.2043], ["N", 0.3333, 1.0, 0.2043], ["N", 0.1667, 0.1667, 0.2043], ["N", 0.3333, 0.5, 0.2043], ["N", 0.5, 0.8333, 0.2043], ["N", 0.5, 0.3333, 0.2043], ["N", 0.6667, 0.6667, 0.2043], ["N", 0.8333, 1.0, 0.2043], ["N", 0.6667, 0.1667, 0.2043], ["N", 0.8333, 0.5, 0.2043], ["N", 0.0, 0.8333, 0.2043], ["N", 1.0, 0.3333, 0.2043], ["H", 0.3333, 1.0, 0.2232], ["H", 0.1667, 0.1667, 0.2232], ["H", 0.3333, 0.5, 0.2232], ["H", 0.5, 0.8333, 0.2232], ["H", 0.6667, 0.6667, 0.2232], ["H", 0.6667, 0.1667, 0.2232], ["H", 0.8333, 0.5, 0.2232], ["H", 0.0, 0.8333, 0.2232], ["H", 1.0, 0.3333, 0.2232], ["O", 0.4244, 0.7471, 0.6697], ["Ba", 0.1024, 0.8886, 0.6955], ["Ba", 0.3087, 0.559, 0.8711], ["Ba", 0.3852, 0.3118, 0.6952], ["Ba", 0.4819, 0.1245, 0.8172], ["O", 0.8296, 0.6785, 0.5566], ["Ba", 0.8824, 0.1974, 0.8239], ["O", 0.582, 0.4761, 0.6673], ["O", 0.2367, 0.9113, 0.7889], ["Ba", 0.2113, 0.1112, 0.9375], ["O", 0.1974, 0.5616, 0.6141], ["Ba", 0.5872, 0.8002, 0.8241], ["O", 0.1083, 0.3812, 0.8464], ["O", 0.4179, 0.6856, 0.7856], ["Ba", 0.0323, 0.9245, 0.8186], ["O", 0.2194, 0.9141, 0.9665], ["O", 0.6852, 0.3135, 0.8443], ["Ba", 0.3979, 0.5277, 0.6367], ["Ba", 0.7885, 0.3288, 0.7605], ["O", 0.0185, 0.6317, 0.6719], ["Ba", 0.794, 0.64, 0.6409], ["O", 0.2088, 0.5068, 0.5445], ["Ba", 0.924, 0.4979, 0.8723], ["Ba", 0.5039, 0.2045, 0.6374], ["O", 0.3251, 0.2782, 0.6115], ["O", 0.975, 0.725, 0.8529], ["O", 0.7433, 0.092, 0.9674], ["O", 0.6436, 0.7078, 0.6149], ["Ba", 0.7027, 0.949, 0.6401], ["Ba", 0.5883, 0.5018, 0.5769], ["O", 0.3777, 0.3422, 0.5445], ["O", 0.2798, 0.1409, 0.8452], ["Ba", 0.3868, 0.7638, 0.5769], ["O", 0.4894, 0.3323, 0.7892], ["O", 0.3219, 0.9666, 0.7263], ["O", 0.3907, 0.0696, 0.9106], ["O", 0.8575, 0.978, 0.8445], ["O", 0.7446, 0.5149, 0.902], ["O", 0.8789, 0.1838, 0.5553], ["O", 0.5439, 0.5224, 0.9651], ["Ba", 0.8045, 0.4382, 0.6941], ["Ba", 0.9484, 0.7151, 0.757], ["O", 0.29, 0.3411, 0.9021], ["Ba", 0.7047, 0.4396, 0.9457], ["O", 0.6761, 0.0933, 0.7866], ["Ba", 0.1019, 0.6819, 0.9418], ["Ba", 0.6417, 0.7084, 0.701], ["Ba", 0.5356, 0.5553, 0.7625], ["O", 0.7458, 0.5643, 0.7297], ["O", 0.0624, 0.149, 0.7951], ["Ba", 0.9087, 0.1199, 0.7026], ["Ba", 0.8282, 0.9015, 0.5768], ["O", 0.563, 0.5941, 0.8489], ["Ba", 0.3004, 0.0479, 0.5749], ["Ba", 0.9544, 0.3782, 0.6366], ["O", 0.3661, 0.7918, 0.8439], ["Ba", 0.2539, 0.8785, 0.8743], ["O", 0.9568, 0.4471, 0.9633], ["Ba", 0.2835, 0.3325, 0.8155], ["Ba", 0.2541, 0.7765, 0.6419], ["O", 0.6621, 0.9352, 0.7244], ["Ba", 0.4702, 0.8994, 0.7598], ["Ba", 0.7246, 0.521, 0.8175], ["Ba", 0.3634, 0.5214, 0.9379], ["O", 0.9248, 0.5277, 0.7879], ["Ba", 0.8498, 0.9935, 0.7654], ["O", 0.0694, 0.0404, 0.5556], ["O", 0.7041, 0.1792, 0.6668], ["O", 0.9882, 0.0285, 0.9666], ["O", 0.192, 0.3327, 0.9643], ["O", 0.4936, 0.0095, 0.5555], ["Ba", 0.503, 0.982, 0.6937], ["O", 0.4061, 0.5117, 0.7209], ["O", 0.1784, 0.3239, 0.6747], ["Ba", 0.8049, 0.8412, 0.9443], ["O", 0.8689, 0.679, 0.9646], ["O", 0.9163, 0.1436, 0.6151], ["O", 0.4301, 0.9789, 0.6113], ["O", 0.6863, 0.3572, 0.5552], ["Ba", 0.0934, 0.1522, 0.8741], ["Ba", 0.1323, 0.2899, 0.5782], ["O", 0.9363, 0.3519, 0.7213], ["O", 0.292, 0.0607, 0.6661], ["Ba", 0.9634, 0.2347, 0.9435], ["O", 0.8689, 0.911, 0.6679], ["O", 0.0236, 0.9938, 0.7323], ["O", 0.1766, 0.7968, 0.556], ["O", 0.9725, 0.9763, 0.9108], ["O", 0.5048, 0.2053, 0.9761], ["Ba", 0.2003, 0.5227, 0.7025], ["Ba", 0.1156, 0.1289, 0.6426], ["O", 0.7962, 0.7625, 0.7851], ["Ba", 0.195, 0.6716, 0.8067], ["Ba", 0.6946, 0.1762, 0.5824], ["Ba", 0.5022, 0.3134, 0.8804], ["O", 0.6013, 0.7738, 0.5548], ["Ba", 0.7972, 0.7573, 0.8761], ["Ba", 0.9588, 0.5578, 0.5719], ["Ba", 0.2538, 0.0914, 0.7585], ["Ba", 0.4708, 0.9927, 0.9469], ["O", 0.1683, 0.6432, 0.8985], ["O", 0.8026, 0.4507, 0.6116], ["O", 0.3475, 0.714, 0.9634]]}, "structure_after_r2scan": {"lattice_angstrom": [[9.567, 5.524, 0.0], [-9.567, 5.524, 0.0], [0.0, 0.0, 53.977]], "sites_fractional": [["Ga", 0.005, 0.5004, 0.5121], ["Ga", 0.1641, 0.8306, 0.5226], ["Ga", 0.0095, 0.0072, 0.5226], ["Ga", 0.1765, 0.3562, 0.5188], ["Ga", 0.3184, 0.6479, 0.5179], ["Ga", 0.3384, 0.1929, 0.5186], ["Ga", 0.4908, 0.4823, 0.518], ["Ga", 0.6528, 0.8245, 0.5222], ["Ga", 0.4957, 0.0018, 0.5218], ["Ga", 0.6716, 0.3307, 0.5212], ["Ga", 0.8316, 0.6699, 0.5226], ["Ga", 0.8394, 0.1668, 0.5217], ["N", 0.1674, 0.6716, 0.5062], ["N", 0.3281, 0.0093, 0.5105], ["N", 0.165, 0.1784, 0.5081], ["N", 0.3426, 0.5023, 0.5044], ["N", 0.4871, 0.8277, 0.5093], ["N", 0.514, 0.3331, 0.5054], ["N", 0.6605, 0.6597, 0.5096], ["N", 0.8309, 0.9933, 0.5104], ["N", 0.6697, 0.1631, 0.509], ["N", 0.8369, 0.5035, 0.5089], ["N", 0.0, 0.8348, 0.5096], ["N", 0.0003, 0.3317, 0.5064], ["Ga", 0.1687, 0.67, 0.4704], ["Ga", 0.3325, 0.0013, 0.4731], ["Ga", 0.1655, 0.1673, 0.4719], ["Ga", 0.3345, 0.5001, 0.4697], ["Ga", 0.4991, 0.8333, 0.4726], ["Ga", 0.5019, 0.333, 0.4705], ["Ga", 0.6659, 0.6662, 0.4728], ["Ga", 0.8333, 0.9988, 0.4734], ["Ga", 0.667, 0.1661, 0.4727], ["Ga", 0.8309, 0.5006, 0.4718], ["Ga", 0.0, 0.8336, 0.4731], ["Ga", 0.9995, 0.3304, 0.4705], ["N", 0.0, 0.5, 0.4598], ["N", 0.1667, 0.8333, 0.4598], ["N", 0.0, 0.0, 0.4598], ["N", 0.1667, 0.3333, 0.4598], ["N", 0.3333, 0.6667, 0.4598], ["N", 0.3333, 0.1667, 0.4598], ["N", 0.5, 0.5, 0.4598], ["N", 0.6667, 0.8333, 0.4598], ["N", 0.5, 0.0, 0.4598], ["N", 0.6667, 0.3333, 0.4598], ["N", 0.8333, 0.6667, 0.4598], ["N", 0.8333, 0.1667, 0.4598], ["Ga", 0.0, 0.5, 0.4236], ["Ga", 0.1667, 0.8333, 0.4236], ["Ga", 0.0, 0.0, 0.4236], ["Ga", 0.1667, 0.3333, 0.4236], ["Ga", 0.3333, 0.6667, 0.4236], ["Ga", 0.3333, 0.1667, 0.4236], ["Ga", 0.5, 0.5, 0.4236], ["Ga", 0.6667, 0.8333, 0.4236], ["Ga", 0.5, 0.0, 0.4236], ["Ga", 0.6667, 0.3333, 0.4236], ["Ga", 0.8333, 0.6667, 0.4236], ["Ga", 0.8333, 0.1667, 0.4236], ["N", 0.1667, 0.6667, 0.4117], ["N", 0.3333, 1.0, 0.4117], ["N", 0.1667, 0.1667, 0.4117], ["N", 0.3333, 0.5, 0.4117], ["N", 0.5, 0.8333, 0.4117], ["N", 0.5, 0.3333, 0.4117], ["N", 0.6667, 0.6667, 0.4117], ["N", 0.8333, 1.0, 0.4117], ["N", 0.6667, 0.1667, 0.4117], ["N", 0.8333, 0.5, 0.4117], ["N", 0.0, 0.8333, 0.4117], ["N", 1.0, 0.3333, 0.4117], ["Ga", 0.1667, 0.6667, 0.3755], ["Ga", 0.3333, 1.0, 0.3755], ["Ga", 0.1667, 0.1667, 0.3755], ["Ga", 0.3333, 0.5, 0.3755], ["Ga", 0.5, 0.8333, 0.3755], ["Ga", 0.5, 0.3333, 0.3755], ["Ga", 0.6667, 0.6667, 0.3755], ["Ga", 0.8333, 1.0, 0.3755], ["Ga", 0.6667, 0.1667, 0.3755], ["Ga", 0.8333, 0.5, 0.3755], ["Ga", 0.0, 0.8333, 0.3755], ["Ga", 1.0, 0.3333, 0.3755], ["N", 0.0, 0.5, 0.3636], ["N", 0.1667, 0.8333, 0.3636], ["N", 0.0, 0.0, 0.3636], ["N", 0.1667, 0.3333, 0.3636], ["N", 0.3333, 0.6667, 0.3636], ["N", 0.3333, 0.1667, 0.3636], ["N", 0.5, 0.5, 0.3636], ["N", 0.6667, 0.8333, 0.3636], ["N", 0.5, 0.0, 0.3636], ["N", 0.6667, 0.3333, 0.3636], ["N", 0.8333, 0.6667, 0.3636], ["N", 0.8333, 0.1667, 0.3636], ["Ga", 0.0, 0.5, 0.3273], ["Ga", 0.1667, 0.8333, 0.3273], ["Ga", 0.0, 0.0, 0.3273], ["Ga", 0.1667, 0.3333, 0.3273], ["Ga", 0.3333, 0.6667, 0.3273], ["Ga", 0.3333, 0.1667, 0.3273], ["Ga", 0.5, 0.5, 0.3273], ["Ga", 0.6667, 0.8333, 0.3273], ["Ga", 0.5, 0.0, 0.3273], ["Ga", 0.6667, 0.3333, 0.3273], ["Ga", 0.8333, 0.6667, 0.3273], ["Ga", 0.8333, 0.1667, 0.3273], ["N", 0.1667, 0.6667, 0.3155], ["N", 0.3333, 1.0, 0.3155], ["N", 0.1667, 0.1667, 0.3155], ["N", 0.3333, 0.5, 0.3155], ["N", 0.5, 0.8333, 0.3155], ["N", 0.5, 0.3333, 0.3155], ["N", 0.6667, 0.6667, 0.3155], ["N", 0.8333, 1.0, 0.3155], ["N", 0.6667, 0.1667, 0.3155], ["N", 0.8333, 0.5, 0.3155], ["N", 0.0, 0.8333, 0.3155], ["N", 1.0, 0.3333, 0.3155], ["H", 0.3333, 1.0, 0.2966], ["H", 0.1667, 0.1667, 0.2966], ["H", 0.3333, 0.5, 0.2966], ["H", 0.5, 0.8333, 0.2966], ["H", 0.6667, 0.6667, 0.2966], ["H", 0.6667, 0.1667, 0.2966], ["H", 0.8333, 0.5, 0.2966], ["H", 0.0, 0.8333, 0.2966], ["H", 1.0, 0.3333, 0.2966], ["Ga", 0.9883, 0.4844, 0.9971], ["Ga", 0.1701, 0.8407, 0.9987], ["Ga", 0.0044, 0.0025, 0.9986], ["Ga", 0.1722, 0.3314, 0.9984], ["Ga", 0.3288, 0.6688, 0.996], ["Ga", 0.3523, 0.1679, 0.0007], ["Ga", 0.503, 0.5045, 0.9981], ["Ga", 0.6675, 0.8367, 0.0071], ["Ga", 0.5047, 0.0134, 0.0047], ["Ga", 0.6484, 0.3182, 0.0029], ["Ga", 0.8398, 0.667, 0.9979], ["Ga", 0.8216, 0.1535, 0.9985], ["N", 0.1586, 0.662, 0.0092], ["N", 0.3338, 0.9977, 0.0142], ["N", 0.1775, 0.1658, 0.0105], ["N", 0.3357, 0.5066, 0.0102], ["N", 0.4978, 0.8373, 0.0109], ["N", 0.4983, 0.3429, 0.0139], ["N", 0.6711, 0.6699, 0.0113], ["N", 0.8369, 0.0002, 0.013], ["N", 0.6726, 0.1691, 0.0146], ["N", 0.8246, 0.4915, 0.0104], ["N", 0.0015, 0.8346, 0.0114], ["N", 0.9971, 0.3225, 0.0102], ["Ga", 0.1649, 0.6657, 0.0463], ["Ga", 0.3314, 0.9994, 0.0494], ["Ga", 0.1684, 0.167, 0.0471], ["Ga", 0.3336, 0.5008, 0.0467], ["Ga", 0.4968, 0.8322, 0.0486], ["Ga", 0.499, 0.3347, 0.0491], ["Ga", 0.6675, 0.6642, 0.0481], ["Ga", 0.8364, 0.0026, 0.0489], ["Ga", 0.669, 0.1679, 0.0499], ["Ga", 0.8332, 0.4994, 0.0472], ["Ga", 0.0003, 0.8338, 0.0473], ["Ga", 0.9999, 0.3322, 0.0468], ["N", 0.0, 0.5, 0.06], ["N", 0.1667, 0.8333, 0.06], ["N", 0.0, 0.0, 0.06], ["N", 0.1667, 0.3333, 0.06], ["N", 0.3333, 0.6667, 0.06], ["N", 0.3333, 0.1667, 0.06], ["N", 0.5, 0.5, 0.06], ["N", 0.6667, 0.8333, 0.06], ["N", 0.5, 0.0, 0.06], ["N", 0.6667, 0.3333, 0.06], ["N", 0.8333, 0.6667, 0.06], ["N", 0.8333, 0.1667, 0.06], ["Ga", 0.0, 0.5, 0.0962], ["Ga", 0.1667, 0.8333, 0.0962], ["Ga", 0.0, 0.0, 0.0962], ["Ga", 0.1667, 0.3333, 0.0962], ["Ga", 0.3333, 0.6667, 0.0962], ["Ga", 0.3333, 0.1667, 0.0962], ["Ga", 0.5, 0.5, 0.0962], ["Ga", 0.6667, 0.8333, 0.0962], ["Ga", 0.5, 0.0, 0.0962], ["Ga", 0.6667, 0.3333, 0.0962], ["Ga", 0.8333, 0.6667, 0.0962], ["Ga", 0.8333, 0.1667, 0.0962], ["N", 0.1667, 0.6667, 0.1081], ["N", 0.3333, 1.0, 0.1081], ["N", 0.1667, 0.1667, 0.1081], ["N", 0.3333, 0.5, 0.1081], ["N", 0.5, 0.8333, 0.1081], ["N", 0.5, 0.3333, 0.1081], ["N", 0.6667, 0.6667, 0.1081], ["N", 0.8333, 1.0, 0.1081], ["N", 0.6667, 0.1667, 0.1081], ["N", 0.8333, 0.5, 0.1081], ["N", 0.0, 0.8333, 0.1081], ["N", 1.0, 0.3333, 0.1081], ["Ga", 0.1667, 0.6667, 0.1443], ["Ga", 0.3333, 1.0, 0.1443], ["Ga", 0.1667, 0.1667, 0.1443], ["Ga", 0.3333, 0.5, 0.1443], ["Ga", 0.5, 0.8333, 0.1443], ["Ga", 0.5, 0.3333, 0.1443], ["Ga", 0.6667, 0.6667, 0.1443], ["Ga", 0.8333, 1.0, 0.1443], ["Ga", 0.6667, 0.1667, 0.1443], ["Ga", 0.8333, 0.5, 0.1443], ["Ga", 0.0, 0.8333, 0.1443], ["Ga", 1.0, 0.3333, 0.1443], ["N", 0.0, 0.5, 0.1562], ["N", 0.1667, 0.8333, 0.1562], ["N", 0.0, 0.0, 0.1562], ["N", 0.1667, 0.3333, 0.1562], ["N", 0.3333, 0.6667, 0.1562], ["N", 0.3333, 0.1667, 0.1562], ["N", 0.5, 0.5, 0.1562], ["N", 0.6667, 0.8333, 0.1562], ["N", 0.5, 0.0, 0.1562], ["N", 0.6667, 0.3333, 0.1562], ["N", 0.8333, 0.6667, 0.1562], ["N", 0.8333, 0.1667, 0.1562], ["Ga", 0.0, 0.5, 0.1925], ["Ga", 0.1667, 0.8333, 0.1925], ["Ga", 0.0, 0.0, 0.1925], ["Ga", 0.1667, 0.3333, 0.1925], ["Ga", 0.3333, 0.6667, 0.1925], ["Ga", 0.3333, 0.1667, 0.1925], ["Ga", 0.5, 0.5, 0.1925], ["Ga", 0.6667, 0.8333, 0.1925], ["Ga", 0.5, 0.0, 0.1925], ["Ga", 0.6667, 0.3333, 0.1925], ["Ga", 0.8333, 0.6667, 0.1925], ["Ga", 0.8333, 0.1667, 0.1925], ["N", 0.1667, 0.6667, 0.2043], ["N", 0.3333, 1.0, 0.2043], ["N", 0.1667, 0.1667, 0.2043], ["N", 0.3333, 0.5, 0.2043], ["N", 0.5, 0.8333, 0.2043], ["N", 0.5, 0.3333, 0.2043], ["N", 0.6667, 0.6667, 0.2043], ["N", 0.8333, 1.0, 0.2043], ["N", 0.6667, 0.1667, 0.2043], ["N", 0.8333, 0.5, 0.2043], ["N", 0.0, 0.8333, 0.2043], ["N", 1.0, 0.3333, 0.2043], ["H", 0.3333, 1.0, 0.2232], ["H", 0.1667, 0.1667, 0.2232], ["H", 0.3333, 0.5, 0.2232], ["H", 0.5, 0.8333, 0.2232], ["H", 0.6667, 0.6667, 0.2232], ["H", 0.6667, 0.1667, 0.2232], ["H", 0.8333, 0.5, 0.2232], ["H", 0.0, 0.8333, 0.2232], ["H", 1.0, 0.3333, 0.2232], ["O", 0.4283, 0.7345, 0.6675], ["Ba", 0.0745, 0.8523, 0.6947], ["Ba", 0.2407, 0.4941, 0.8721], ["Ba", 0.3644, 0.2825, 0.6954], ["Ba", 0.4184, 0.0709, 0.8155], ["O", 0.8221, 0.6637, 0.5567], ["Ba", 0.8071, 0.1255, 0.8243], ["O", 0.5531, 0.4461, 0.6662], ["O", 0.1895, 0.8506, 0.7879], ["Ba", 0.1781, 0.0704, 0.9341], ["O", 0.1753, 0.5329, 0.6132], ["Ba", 0.5222, 0.7251, 0.8251], ["O", 0.0331, 0.31, 0.8483], ["O", 0.3569, 0.6133, 0.787], ["Ba", 0.9741, 0.8679, 0.8183], ["O", 0.2152, 0.9024, 0.9668], ["O", 0.6277, 0.2586, 0.8432], ["Ba", 0.3812, 0.4971, 0.6358], ["Ba", 0.7459, 0.2725, 0.7583], ["O", 0.9965, 0.595, 0.671], ["Ba", 0.7765, 0.6154, 0.6426], ["O", 0.2046, 0.5063, 0.544], ["Ba", 0.8657, 0.428, 0.8723], ["Ba", 0.4808, 0.174, 0.6373], ["O", 0.3152, 0.2563, 0.61], ["O", 0.902, 0.6455, 0.8494], ["O", 0.743, 0.0887, 0.9675], ["O", 0.6292, 0.6802, 0.615], ["Ba", 0.6796, 0.9224, 0.6396], ["Ba", 0.5833, 0.4733, 0.5793], ["O", 0.3778, 0.341, 0.5446], ["O", 0.2068, 0.0774, 0.8432], ["Ba", 0.3792, 0.7578, 0.5762], ["O", 0.3999, 0.2559, 0.7873], ["O", 0.2832, 0.9205, 0.7259], ["O", 0.3242, 0.9793, 0.9108], ["O", 0.7967, 0.9088, 0.8452], ["O", 0.6834, 0.4519, 0.9012], ["O", 0.8857, 0.2043, 0.5544], ["O", 0.5343, 0.5083, 0.9649], ["Ba", 0.7715, 0.3903, 0.6933], ["Ba", 0.8917, 0.654, 0.7555], ["O", 0.2258, 0.2901, 0.904], ["Ba", 0.6956, 0.4249, 0.9462], ["O", 0.6129, 0.025, 0.7865], ["Ba", 0.0891, 0.6753, 0.9408], ["Ba", 0.5853, 0.6817, 0.6983], ["Ba", 0.4837, 0.4895, 0.7625], ["O", 0.692, 0.4522, 0.7337], ["O", 0.9881, 0.084, 0.7948], ["Ba", 0.8814, 0.072, 0.7029], ["Ba", 0.826, 0.8765, 0.5792], ["O", 0.5005, 0.5202, 0.8527], ["Ba", 0.2897, 0.0397, 0.5751], ["Ba", 0.9348, 0.3544, 0.6366], ["O", 0.3058, 0.722, 0.8446], ["Ba", 0.1949, 0.8195, 0.8735], ["O", 0.9518, 0.4435, 0.9638], ["Ba", 0.2093, 0.2732, 0.8135], ["Ba", 0.2366, 0.7458, 0.6416], ["O", 0.6237, 0.9003, 0.7229], ["Ba", 0.4091, 0.8352, 0.7605], ["Ba", 0.6911, 0.4737, 0.8168], ["Ba", 0.353, 0.4997, 0.9371], ["O", 0.8745, 0.4736, 0.7867], ["Ba", 0.7855, 0.9303, 0.7649], ["O", 0.0591, 0.0337, 0.5557], ["O", 0.6736, 0.1513, 0.6649], ["O", 0.9808, 0.0189, 0.9659], ["O", 0.1834, 0.3277, 0.9648], ["O", 0.4847, 0.0049, 0.5553], ["Ba", 0.4748, 0.9601, 0.6941], ["O", 0.3755, 0.4837, 0.7191], ["O", 0.1535, 0.2909, 0.6735], ["Ba", 0.781, 0.8294, 0.946], ["O", 0.8587, 0.6712, 0.9642], ["O", 0.8995, 0.1241, 0.6139], ["O", 0.404, 0.9463, 0.6107], ["O", 0.6819, 0.3447, 0.5549], ["Ba", 0.032, 0.094, 0.8736], ["Ba", 0.1223, 0.2828, 0.5786], ["O", 0.9083, 0.307, 0.7193], ["O", 0.2691, 0.0336, 0.6662], ["Ba", 0.9642, 0.2388, 0.9427], ["O", 0.8563, 0.8866, 0.6652], ["O", 0.9676, 0.9307, 0.731], ["O", 0.1681, 0.7893, 0.5556], ["O", 0.9318, 0.9095, 0.9097], ["O", 0.5049, 0.1842, 0.9776], ["Ba", 0.1561, 0.4766, 0.7023], ["Ba", 0.0932, 0.1003, 0.642], ["O", 0.7333, 0.6951, 0.7833], ["Ba", 0.135, 0.6111, 0.807], ["Ba", 0.6908, 0.1601, 0.5819], ["Ba", 0.4569, 0.2887, 0.8758], ["O", 0.6132, 0.7975, 0.5553], ["Ba", 0.7472, 0.6969, 0.8769], ["Ba", 0.9521, 0.5391, 0.5718], ["Ba", 0.1994, 0.0323, 0.7586], ["Ba", 0.4529, 0.9659, 0.9457], ["O", 0.1012, 0.582, 0.8979], ["O", 0.7853, 0.4312, 0.6104], ["O", 0.344, 0.6992, 0.9624]]}, "definitions": "The barrier for holes is the channel's valence edge less the insulator's, and that for electrons is the insulator's conduction edge less the channel's. By our own rule, the glass's valence edge passes over one filled level for every 20 anions, which in oxides usually puts it 0.2 to 0.7 eV under the highest, and with nitrogen can put it further. Its conduction edge passes over up to as many empty levels that are spread over fewer than ten atoms.", "run_times": ["r²SCAN and HSE06 on the channel's crystal (4 atoms): 11 s on 16 vCPUs (Intel Xeon).", "melt, quench and vibrations of the glass with PET-MAD, 6 runs (88 atoms): 935 to 1,506 s each on 4 vCPUs (AMD EPYC).", "r²SCAN relaxation of the glass in the DFT code, 6 runs (88 atoms): 201 to 2,735 s each on 16 vCPUs (AMD EPYC, Intel Xeon).", "levels of the glass in the DFT code, once with HSE06 and twice with dielectric-dependent PBE0, 6 runs (88 atoms): 299 to 526 s each on 16 vCPUs (AMD EPYC, Intel Xeon).", "melt and quench of the insulator on the channel with PET-MAD, 10 runs (271 atoms): 579 to 2,046 s each on 16 vCPUs (AMD EPYC, Intel Xeon).", "r²SCAN relaxation of the stack in the DFT code, 10 runs (361 atoms): 545 to 1,443 s each on 16 vCPUs (AMD EPYC, Intel Xeon)."]}